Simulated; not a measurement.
{"formula": "TiFeNiIr", "space_group": "Pmmm", "property": "Mössbauer parameters", "of": {"nucleus": "193Ir"}, "method": {"name": "r²SCAN", "program": "dft", "known_error": "These runs use the DFT code's usual PAW data, as the ground state did."}, "notes": ["The hyperfine field rests on the calculated magnetic order, leaves out its orbital and dipolar parts, which can be as large, and isn't given as a value. It has hardly been tested at this nucleus, and may be several times off.", "Spin–orbit coupling is left out, which can move the gradients at and beside Ir. In our tests it moved some heavy elements' by next to nothing, and Bi's in Bi₂Se₃ by over half.", "The gradients are those of the magnetic state, whose order, uneven filling of the orbitals or slight distortion can give a site a gradient or an asymmetry that the structure's symmetry forbids.", "The remaining notes are on the crystal's structure and ground state.", "r²SCAN puts the magnetic metals Cr, Fe and Co too low in energy beside many of their compounds, so one that has been made can seem unstable, most of all where that element is among its competing phases.", "r²SCAN can give a metal moments that are too large, or that the real one lacks, and can choose the wrong order."], "structure": {"cell": {"a": 3.624, "b": 3.73, "c": 3.829}, "sites": [["Ti", "1a", 0, 0, 0], ["Fe", "1g", 0, 0.5, 0.5], ["Ni", "1d", 0.5, 0, 0.5], ["Ir", "1f", 0.5, 0.5, 0]], "relaxed_in": "r²SCAN", "starting_structure": "a calculated one from the Alexandria database"}, "values": {"sites": {"Ir": {"isomer_shift_mm_per_s": 1.4, "quadrupole_splitting_mm_per_s": -2.06, "Vzz_1e21_V_per_m2": -13.3, "asymmetry": 0.13, "Vzz_axis": "along c", "contact_hyperfine_field_T": null}}}, "ground_state": {"method": "r²SCAN", "program": "dft", "energy_above_hull_meV_per_atom": 55, "magnetic_order": "ferromagnetic"}, "notes_on_the_results": {"notes": ["The parameters are for atoms at rest. Velocities are for the γ ray of 73 keV. The splitting has the sign of eQVzz, for the ground level's tabulated quadrupole moment Q of +751 mb (Stone, IAEA, INDC(NDS)-0833, 2021).", "At Ir the calculation gives a contact hyperfine field of −66.0 T, counted as positive along the crystal's net spin moment.", "By Löwdin's projections in the DFT code, Ir's d orbitals hold 8.11 electrons, and dxy + dx²−y² − (dxz + dyz)/2 − dz² is 0.00, with z along the axis of Vzz. These counts move charge from anions to cations, so they compare only between sites with like neighbours, and to about 0.03 electron. A positive imbalance makes Vzz more positive, but uneven p orbitals, which aren't counted, often outweigh it.", "The isomer shift is against Ir metal, from the density at the nucleus by a straight line that is fitted to the measured shifts of 7 sites. So few sites make the known error itself unsure, and five of them are complex ions, which we calculated in salts of our own choice."]}, "run_times": {"this_property": ["r²SCAN single point with electric field gradients (4 atoms, 19,404 k-points, spin-polarised): 1.8 min on 16 vCPUs (Intel Xeon).", "r²SCAN single point with electric field gradients on a coarser k-mesh as a check (4 atoms, 7,200 k-points, spin-polarised): 98 s on 16 vCPUs (Intel Xeon).", "r²SCAN single point (4 atoms, 4,056 k-points, spin-polarised): 61 s on 16 vCPUs (AMD EPYC).", "Together these used 71 vCPU-minutes."]}}